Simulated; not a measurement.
{"layers_of": "SiH3", "formula": "SiH3", "series": "Only the coverage changes.", "face": "Ni(111)", "about": "Part of a network of reactions for the thermal atomic layer deposition of Ni on itself. The slab was cut from the crystal at rev-vdW-DF2's lattice (a = 3.497 Å), and is 6.1 Å thick, with its lowest 50% of atoms held. It's a magnet in rev-vdW-DF2, with up to 0.7 μB on an atom, and the learned potentials that proposed its structures take no spin. In rev-vdW-DF2's tests of this slab with Cl, CO and an adatom, a finer k-mesh than the energies' moved an energy of adsorption by up to 0.01 eV (0.8%), a wider cell (where the site was the same) by 0.007 eV (0.4%), and more held layers by 0.01 eV (0.6%), where the percentages are of those energies' mean size. r²SCAN+rVV10 makes the clean slab a stronger magnet than rev-vdW-DF2 does (0.81 μB an atom against 0.65), and can stand apart on it: counted from CH₄ and H₂, it puts a C atom 0.48 eV higher, against at most 0.13 on the pure metals without spin.", "method": "Plane-wave PAW DFT in our DFT code. rev-vdW-DF2 made the structures and vibrations, from starts that learned potentials proposed, and r²SCAN+rVV10, optB88-vdW and RPBE are single points on those structures. optB88-vdW is close kin to rev-vdW-DF2, so their agreement shows little. RPBE has no dispersion, so it binds large fragments too weakly, to the slab and to each other. A star marks what is adsorbed. Energies are electronic, with no zero-point energy unless they say so. PET-MAD ran with D3 dispersion. The slab is Ni64, with its lowest 32 atoms held, in a cell of 0.85 nm² by 22.5 Å, with a dipole correction. Its k-mesh is 2×2 shifted for structures and 3×3 shifted for energies, which are extrapolated from a Gaussian smearing of 0.2 eV. Each energy had a search for lower electronic states. rev-vdW-DF2's also tested for a magnet, and the other methods have spin only where it found one. Each layer is the lowest that was found with every copy whole and touching the slab, and with no atom of the slab over about 1.8 Å from its site. It has to repeat with the cell, so an order that doesn't fit is missed. Copies may not come within bonding distance, of about 1.25 single bonds, except by metal, Si or B atoms, or as bare P. Nothing here tests a layer against breaking up, or against a compound of the film.", "known_errors": ["Against 9 binding energies of H, O and small molecules on Ru, Rh and Ir, derived from measurements, the mean absolute error was 0.33 eV (29% of the mean size) in rev-vdW-DF2, 0.49 (43%) in r²SCAN+rVV10, 0.33 (29%) in optB88-vdW and 0.29 (25%) in RPBE. In rev-vdW-DF2, all of them were too strong. RPBE's error is mostly that of NH₃ and two alkanes, which it binds too weakly or not at all. In rev-vdW-DF2, 7 differences between them of over 0.2 eV (0.61 on average) were 25% off, and 100% had the right sign. So rev-vdW-DF2 missed our pass mark (0.2 eV and 25%, with differences under 50% off and 85% right in sign). Trends between faces are barely tested. No measured case had a halogen, a precursor or a large ligand, or was on Mo or a compound.", "Against the 7 densest layers seen in vacuum on Ru and Rh, the mean absolute error was 0.10 of a layer (17% of the mean size) in rev-vdW-DF2, 0.14 (23%) in r²SCAN+rVV10, 0.10 (17%) in optB88-vdW and 0.08 (14%) in RPBE. Ours end where one more molecule binds by under 30 kT, partly at assumed temperatures, and Cl's and Br's were 56% and 31% too dense in rev-vdW-DF2, though slow sticking may limit the measured ones. Against 2 measured falls of binding with coverage on Ru, the mean absolute error was 0.18 eV (41% of the mean size) in rev-vdW-DF2, 0.15 (34%) in r²SCAN+rVV10, 0.18 (40%) in optB88-vdW and 0.07 (16%) in RPBE. So rev-vdW-DF2 met our pass mark (20% in the layers, and 0.2 eV and 50% in the falls). No measured case was of a large ligand, or on Mo or a compound.", "For 42 random fragments and faces, a search twice as long from another seed differed by 0.010 eV a copy on average over 216 counts (4% of their mean change with coverage), and 0.24 at worst, where no atom of the slab had moved by over 0.8 Å. Where one had, it was 0.037 eV a copy on average over 69 counts (11% of their mean change with coverage), and 0.23 at worst.", "In 54 random cases with no spin in the narrower cells, VASP's r²SCAN+rVV10 gave the changes in a copy's mean energy with coverage within 0.011 eV of this program's on average (2.4% of their mean size), and 0.05 eV at worst."], "search": "At each count the learned potential PET-MAD began 80 to 96 relaxations, of ordered and random arrangements and of changes to the lowest. Another learned potential also ranked the lowest, with short anneals. DFT relaxed up to 4 of each count, and a lower one may exist.", "reaction": "SiH4(g) → SiH3* + 0.5 H2(g)", "how_to_read": "A further copy's energy is the mean for those added since the row before. Structures have z from the clean slab's highest atom, and leave out H. Distances between copies leave out H. Only the last listed copy vibrates, with everything else still, and it needn't be a typical one.", "clean_face_in_rev-vdW-DF2": {"sides_Å": [[9.89, 0.0], [-4.95, 8.57]], "repeats_of_its_smallest_cell": 16, "work_function_eV": 5.33, "highest_atoms_Å": "Ni 1.24 0.71 -2.00; Ni 0.00 2.85 -2.00; Ni -1.23 5.00 -2.00; Ni -2.47 7.14 -2.00; Ni 3.71 0.71 -2.00; Ni 2.48 2.85 -2.00; Ni 1.24 4.99 -2.00; Ni 0.00 7.14 -2.00; Ni 6.18 0.71 -2.00; Ni 4.95 2.85 -2.00; Ni 3.71 4.99 -2.00; Ni 2.48 7.14 -2.00; Ni 8.66 0.71 -2.00; Ni 7.42 2.85 -2.00; Ni 6.18 4.99 -2.00; Ni 4.95 7.14 -2.00; Ni 0.00 0.00 0.00; Ni -1.23 2.14 0.00; Ni -2.47 4.28 0.00; Ni -3.71 6.42 0.00; Ni 2.47 0.00 0.00; Ni 1.24 2.14 0.00; Ni 0.00 4.28 0.00; Ni -1.23 6.42 0.00; Ni 4.95 0.00 0.00; Ni 3.71 2.14 0.00; Ni 2.47 4.28 0.00; Ni 1.24 6.42 0.00; Ni 7.42 0.00 0.00; Ni 6.18 2.14 0.00; Ni 4.95 4.28 0.00; Ni 3.71 6.42 0.00"}, "layers": [{"copies": 1, "per_nm²": 1.2, "each_further_copy_eV": {"rev-vdW-DF2": -1.68, "r²SCAN+rVV10": -1.86, "optB88-vdW": -1.51, "RPBE": -0.98, "range": "0.88 eV, 58% of their mean size (0.35 eV without RPBE)", "signs": "agree"}, "in_rev-vdW-DF2": {"copies_by_their_bonds": {"H to 1 Ni (×2); Si to 3 Ni": 1}, "bonds_to_the_slab_Å": {"H–Ni": "1.57", "Si–Ni": "2.19 to 2.24"}, "mean_bader_charge_e": 0.24, "work_function_eV": 4.95, "moment_of_the_cell_μB": {"clean": 41.45, "with_it": 40.29}, "largest_move_of_a_slab_atom_Å": 0.12, "the_last_copy's_wavenumbers_cm-1": "185 198 336 341 432 461 545 929 939 1589 1595 2149", "structure_Å": "Si 0.10 5.76 1.69"}}, {"copies": 2, "per_nm²": 2.4, "each_further_copy_eV": {"rev-vdW-DF2": -1.66, "r²SCAN+rVV10": -1.85, "optB88-vdW": -1.48, "RPBE": -0.93, "range": "0.92 eV, 62% of their mean size (0.37 eV without RPBE)", "signs": "agree"}, "mean_of_all_copies_eV": {"rev-vdW-DF2": -1.67, "r²SCAN+rVV10": -1.86, "optB88-vdW": -1.49, "RPBE": -0.96}, "in_rev-vdW-DF2": {"copies_by_their_bonds": {"H to 1 Ni (×2); Si to 3 Ni": 2}, "bonds_to_the_slab_Å": {"H–Ni": "1.56 to 1.57", "Si–Ni": "2.18 to 2.23"}, "to_the_nearest_other_copy_Å": "5.60", "mean_bader_charge_e": 0.23, "work_function_eV": 4.66, "moment_of_the_cell_μB": {"clean": 41.45, "with_it": 38.93}, "largest_move_of_a_slab_atom_Å": 0.12, "the_last_copy's_wavenumbers_cm-1": "185 199 329 342 424 458 539 915 919 1593 1602 2138", "structure_Å": "Si 1.34 4.94 1.68; Si -3.61 7.90 1.68"}}, {"copies": 3, "per_nm²": 3.5, "each_further_copy_eV": {"rev-vdW-DF2": -1.49, "r²SCAN+rVV10": -1.77, "optB88-vdW": -1.3, "RPBE": -0.71, "range": "1.06 eV, 80% of their mean size (0.47 eV without RPBE)", "signs": "agree"}, "mean_of_all_copies_eV": {"rev-vdW-DF2": -1.61, "r²SCAN+rVV10": -1.83, "optB88-vdW": -1.43, "RPBE": -0.87}, "in_rev-vdW-DF2": {"copies_by_their_bonds": {"H to 1 Ni (×2); Si to 3 Ni": 3}, "bonds_to_the_slab_Å": {"H–Ni": "1.57 to 1.58", "Si–Ni": "2.18 to 2.23"}, "to_the_nearest_other_copy_Å": "4.14 to 4.15", "mean_bader_charge_e": 0.23, "work_function_eV": 4.42, "moment_of_the_cell_μB": {"clean": 41.45, "with_it": 37.61}, "largest_move_of_a_slab_atom_Å": 0.12, "the_last_copy's_wavenumbers_cm-1": "188 202 335 346 433 453 536 896 940 1564 1577 2125", "structure_Å": "Si 4.95 2.92 1.68; Si 1.32 4.98 1.68; Si 4.91 7.06 1.68"}}, {"copies": 4, "per_nm²": 4.7, "each_further_copy_eV": {"rev-vdW-DF2": -1.07, "r²SCAN+rVV10": -1.42, "optB88-vdW": -0.94, "RPBE": -0.29, "range": "1.13 eV, 122% of their mean size (0.48 eV without RPBE)", "signs": "agree"}, "mean_of_all_copies_eV": {"rev-vdW-DF2": -1.47, "r²SCAN+rVV10": -1.73, "optB88-vdW": -1.31, "RPBE": -0.73}, "in_rev-vdW-DF2": {"copies_by_their_bonds": {"H to 1 Ni (×2); Si to 3 Ni": 4}, "bonds_to_the_slab_Å": {"H–Ni": "1.60 to 1.62", "Si–Ni": "2.19 to 2.25"}, "to_the_nearest_other_copy_Å": "3.70 to 4.93", "mean_bader_charge_e": 0.17, "work_function_eV": 4.31, "moment_of_the_cell_μB": {"clean": 41.45, "with_it": 37.02}, "largest_move_of_a_slab_atom_Å": 0.09, "the_last_copy's_wavenumbers_cm-1": "178 197 330 361 435 545 551 1035 1072 1507 1509 2107", "structure_Å": "Si 5.03 7.09 1.72; Si 0.10 7.08 1.72; Si 2.56 2.80 1.72; Si 6.17 3.58 1.72"}}], "denser_layers": "With 5 copies PET-MAD's relaxations left no such layer: a copy broke up (32 starts). DFT didn't try that count. So the last row is where the search ended, and a real layer may saturate before or after it.", "whether_the_methods_agree_on_further_copies": {"margin_eV": 0.05, "on_each_member's_sign": {"agree": 4, "disagree": 0}, "on_each_pair's_order": {"agree": 5, "disagree": 0, "too_close_to_tell": 1}}, "run_times": ["a search for a fragment's layers with the learned potential PET-MAD (84 atoms): 1,218 s on 16 vCPUs (AMD EPYC).", "anneals by molecular dynamics, and relaxations with a learned potential, and not DFT, 4 runs (68 to 80 atoms): 88 to 134 s each on one shared H100.", "relaxations with a learned potential, and not DFT, 4 runs (68 to 80 atoms): 1 s each on one shared H100.", "rev-vdW-DF2 relaxation of a slab in our DFT code, 16 runs (64 to 80 atoms): 78 to 397 s each on 16 vCPUs (AMD EPYC, Intel Xeon).", "rev-vdW-DF2 single point on a slab in our DFT code, with a search for lower electronic states, 6 runs (64 to 80 atoms): 145 to 427 s each on 16 vCPUs (AMD EPYC, Intel Xeon).", "r²SCAN+rVV10 single point on a slab in our DFT code, with a search for lower electronic states, 5 runs (64 to 80 atoms): 482 to 964 s each on 16 vCPUs (AMD EPYC, Intel Xeon).", "optB88-vdW single point on a slab in our DFT code, with a search for lower electronic states, 5 runs (64 to 80 atoms): 139 to 699 s each on 16 vCPUs (AMD EPYC, Intel Xeon).", "RPBE single point on a slab in our DFT code, with a search for lower electronic states, 5 runs (64 to 80 atoms): 140 to 501 s each on 16 vCPUs (AMD EPYC, Intel Xeon).", "rev-vdW-DF2 force constants of an adsorbate by finite differences in our DFT code, 4 runs (68 to 80 atoms): 362 to 971 s each on 16 vCPUs (AMD EPYC, Intel Xeon)."]}